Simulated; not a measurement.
{"formula": "V0.75Cr0.25B2", "space_group": "P6/mmm", "property": "random alloy", "of": {"alloy": "V1-xCrxB2", "x": 0.25}, "method": {"name": "r²SCAN on a special quasirandom cell of 60 atoms, at 0 K and without the entropy of mixing", "program": "The DFT code, and icet 4.0 for the arrangement", "known_error": "We have no test on such alloys, and in our tests on eight alloys of two metals, the mixing energy missed the measured or fitted one by 17 meV per atom on average, and by 48 in Cu–Au."}, "notes": ["In our tests on metals, r²SCAN made strong magnets' moments 14% too large on average, and gave moments to many that have no magnetic order, which can also shift a mixing energy.", "The distances are means over each shared site's 12 nearest atoms.", "The formation energy is relative to antiferromagnetic bcc Cr, bcc V and α-rhombohedral B.", "Our list of phases has no other structure of this formula, so none was compared.", "r²SCAN puts the magnetic metals Cr, Fe and Co too low in energy beside many of their compounds, so one that has been made can seem unstable, most of all where that element is among its competing phases. In our tests, the formation energies of CoSb, Co₂P, Zr₂Co, HfCo₂, FeGe, FeSi and Cr₃Si lay about 0.1 to 0.2 eV per atom above measured ones, but those of Pt's alloys with Cr or Fe (CrPt₃, FePt, FePt₃ and Fe₃Pt) lay about as far below."], "values": {"mixing_energy_meV_per_atom": 7.5, "interaction_parameter_eV_per_shared_site": 0.12, "formation_energy_eV_per_atom": -0.661, "net_spin_moment_μB_per_atom": null, "mean_sizes_of_spin_moments_in_atomic_spheres_μB": {"Cr": 1.93, "V": 0.13}, "density_g_per_cm3": 5.18, "volume_Å3_per_atom": 7.78, "volume_above_vegards_law_percent": 0.2, "mean_nearest_neighbour_distances_Å": {"V–B": 2.3, "Cr–B": 2.29}}, "structure": {"cell": {"a": 2.979, "c": 3.039}, "sites": [[{"V": 0.75, "Cr": 0.25}, "1a", 0, 0, 0], ["B", "2d", "1/3", "2/3", 0.5]], "relaxed_in": "r²SCAN", "starting_structure": "one between the relaxed VB2 and CrB2, both begun in the structure of VB2, which is a measured one from the Crystallography Open Database"}, "ground_state": {"method": "r²SCAN", "program": "dft", "energy_above_hull_meV_per_atom": 8}, "notes_on_the_results": {"notes": ["The mixing energy takes the end members on the cell's own k-points, and would be 7.4 meV per atom with them on their usual meshes. In our tests on small cells of metals, the k-points left errors of up to 4 meV per atom in the mixing energy.", "The cell's spins were started in the antiferromagnetic order that was found for CrB2. No other start was tried, so a lower state may exist, and a real alloy's spins may be disordered. The mixing energy is taken from each end member's own lowest state, which for VB2 has no moments.", "The cell's net moment of 0.02 μB per atom doesn't count as a value, since it depends on how this one arrangement shares the atoms between the two directions of spin.", "The structure is the supercell's average, in VB2's symmetry, and the atoms lie up to 0.04 Å from its sites. A learned potential took the relaxation's first steps, and DFT finished it."]}, "run_times": {"this_property": ["r²SCAN single point, 28 runs: from 3 s (3 atoms, 8×8×8 k-mesh, spin-polarised) to 16 s (6 atoms, 1,848 k-points, spin-polarised) on 4 vCPUs, summing to 3.1 min.", "r²SCAN single point, 2 runs (spin-polarised): 7 s (6 atoms, 2,160 k-points) and 5.9 min (60 atoms, 6×6×6 k-mesh) on 16 vCPUs (AMD EPYC).", "r²SCAN relaxation, 4 runs: from 6 s (3 atoms, 1,764 k-points, 6 steps) to 13 s (3 atoms, 22×22×22 k-mesh, 5 steps) on 4 vCPUs, summing to 37 s.", "r²SCAN relaxation, 4 runs (spin-polarised): from 7 s (6 atoms, 800 k-points, 7 steps) to 5.0 min (60 atoms, 100 k-points, 5 steps) on 16 vCPUs (AMD EPYC), summing to 5.5 min.", "r²SCAN single point with band energies (3 atoms, 13×13×13 k-mesh, bands at 632 k-points): 5 s on 4 vCPUs (AMD EPYC).", "r²SCAN single point with band energies (6 atoms, 1,848 k-points, bands at 670 k-points, spin-polarised): 9 s on 16 vCPUs (AMD EPYC).", "The learned potential PET-OMat, first guess at the structure, which DFT may not use (3 atoms): 8 s on 4 vCPUs (AMD EPYC).", "The learned potential PET-OMat, relaxations of the shaken end members, with the choice of their supercell (60 atoms): 27 s on 4 vCPUs (AMD EPYC).", "icet and the learned potential PET-OMat, search for a special quasirandom structure, and its relaxation to start DFT from (60 atoms): 23 s on 4 vCPUs (AMD EPYC).", "Together these used 3.5 vCPU-hours.", "Its runs, timed or not, include those on its pure end members."]}}